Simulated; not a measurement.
{"material": "amorphous SiO₂/largely crystalline HfO₂ with an oxide layer of 50% La and 50% Lu, at 3.6×10¹⁴ cations/cm²", "family": "thinner and thicker dipole layers between amorphous silica and largely crystalline hafnia", "design": {"dopant": "Lu", "codopant": "La", "share": 50, "cations": 4}, "added_cations_1e14_per_cm2": {"La": 1.81, "Lu": 1.81}, "method": "Learned potentials made this structure. NEP89 quenched the two films, and PET-MAD relaxed them, and then, with every mass set to 25 u, melted the middle of the stack at 5000 K, held it at 3200 K for 4.5 ps, cooled it to 1400 K in 9 ps and then to 100 K, and relaxed it. r²SCAN at 500 eV (PAW, Γ point, dipole correction) then relaxed it for up to 12 steps, towards 0.12 eV/Å. Atoms tagged 0 stayed where the potentials put them, and those tagged 2 moved as one body. The undoped stacks' and crystalline oxides' values were calculated beforehand in the DFT code, with the same PAW files. A threshold shift is the vacuum step of a blank, which is the same stack with a layer of HfO₂, less this stack's. The blank's layer has as many cations as this one. What HSE06 adds to the blank is taken from a blank with eight. No cell was tested for whether bonds still join the silica to the hafnia.", "check_against_measurements": "At this dose the method failed its check. With La, Al and Y, mean shifts from the blank were 0.165 V off, where predicting no shift gives 0.166, though the three came out in the measured order. From the stack with no layer, which wasn't the check's zero, they were 0.05 V off. The measured values were interpolated or scaled from other doses, and the other elements and quantities are unchecked at this one. Measured with La alone, in other stacks: −55 mV for each 10¹⁴/cm² (Suarez-Segovia et al., IEEE Electron Device Letters), and −0.35 V from a cap of unknown dose (Sato et al., VLSI Symposium 2008). No measured shift was compared for Lu.", "limits": "There is no silicon channel, gate metal or fixed charge, and the layer was put at the interface by hand. The potentials have no explicit long-range electrostatics. PET-MAD's energies favour large dipoles more than r²SCAN's do, so it probably exaggerates differences between layers. The slab's free faces can set its gap. The melt's height is fixed by an assumed volume for each oxide, which the added thickness mostly repeats.", "note": "This is one small glass. Its step scatters from glass to glass by 0.6 to 1.2 V, depending on the layer, so only the mean of many is a prediction. A state's shares are as the DFT code divides it among the atoms, and another division would give other shares.", "zero_of_the_shifts": "The blank only adds HfO₂ to HfO₂, which should shift nothing, yet its vacuum step lies 0.21 ± 0.05 V from that of the stack with no layer, for an unknown cause. So the zero of these shifts is unsure by about that much, and those from the blank were mostly more negative than the measured ones.", "threshold_shift_of_all_cells_V": {"mean": -0.319, "standard_error": 0.07, "cells": 128, "mean_from_the_stack_with_no_layer": -0.106}, "r2SCAN": {"vacuum_step_hafnia_less_silica_eV": -1.984, "slab_gap_eV": 4.07, "highest_filled_state_shares": {"Si": 0.03, "O": 0.96, "Hf": 0.0, "Lu": 0.0, "La": 0.0}, "lowest_empty_state_shares": {"Si": 0.0, "O": 0.39, "Hf": 0.6, "Lu": 0.0, "La": 0.0}, "threshold_shift_V": 0.544, "largest_force_left_eV_per_angstrom": 0.09, "dopants": {"La": {"effective_coordination_number": 4.34, "oxygen_bond_angstrom": 2.388, "share_of_its_oxygens_on_Si": 0.64, "share_of_its_oxygens_on_Hf": 0.64}, "Lu": {"effective_coordination_number": 4.91, "oxygen_bond_angstrom": 2.178, "share_of_its_oxygens_on_Si": 0.73, "share_of_its_oxygens_on_Hf": 0.36}}, "Si_O_Si_bridges": 38, "oxygens_on_one_Si": 21, "O_O_bonds": 0}, "structure_from_the_learned_potentials": {"cell_angstrom": [10.5, 10.5, 28.0], "elements": "Si Si Si O O Si O Si O O O O O Si O Si O Si O O O Si O O Si O O O O O Si Si Si O Si Si O Si O O O O Si O Si O O O O O Si Si O O O Si Si O O O Si O O Si O O O O O O O O O O Hf O Hf Hf Hf O O Hf O O O O O O Hf Hf O Hf Hf O O Hf Hf O O Hf Hf Hf O O O Hf O Hf O Hf Hf O O O O O Hf O O Hf O O O O O O O O O O Hf O O O O O Hf O O Hf O O O Hf Lu O O O O O O La Lu La", "tags": "0111111110000101010111011111001000110011111001111100000000010000100101112111222211211221122121221212212121112212111211221111212112112221212222211111111111", "positions_angstrom": [[6.223, 4.49, 6.592], [5.538, 4.3, 9.484], [4.893, 2.17, 11.592], [1.803, 1.929, 13.015], [8.327, 3.777, 12.4], [2.556, 4.5, 9.958], [1.186, 4.909, 9.164], [9.693, 3.3, 11.673], [9.529, 3.504, 10.066], [4.187, 0.811, 5.942], [7.568, 8.087, 6.044], [6.368, 3.982, 8.12], [7.666, 4.291, 5.844], [8.174, 5.205, 16.199], [9.73, 7.758, 7.525], [5.821, 9.668, 16.054], [4.166, 2.169, 8.136], [9.21, 10.211, 14.066], [9.373, 4.705, 7.779], [8.024, 8.288, 18.703], [2.327, 6.774, 16.733], [4.08, 9.636, 18.19], [4.89, 8.663, 6.397], [0.289, 7.186, 13.565], [0.706, 0.938, 12.406], [6.21, 5.497, 10.355], [1.251, 0.162, 11.097], [6.441, 9.36, 10.608], [3.679, 10.112, 8.235], [10.27, 10.38, 7.252], [6.908, 9.421, 9.084], [9.988, 9.17, 8.266], [6.169, 7.696, 6.852], [6.127, 0.39, 8.417], [9.787, 7.705, 12.435], [2.107, 3.438, 12.367], [9.416, 6.224, 5.495], [9.2, 7.764, 5.99], [5.717, 3.023, 10.481], [2.213, 3.079, 10.677], [9.52, 5.768, 16.991], [0.495, 4.064, 12.228], [1.396, 9.192, 10.462], [8.571, 9.499, 8.943], [10.389, 3.931, 8.791], [8.754, 8.907, 13.033], [9.879, 1.706, 11.92], [3.96, 4.609, 9.132], [0.266, 8.261, 11.242], [0.268, 10.418, 13.632], [9.216, 4.729, 6.149], [3.746, 9.859, 6.615], [6.428, 7.874, 8.476], [5.076, 3.48, 5.987], [2.205, 9.547, 6.075], [0.645, 10.102, 5.919], [0.906, 2.618, 6.25], [0.977, 9.071, 8.886], [0.717, 1.18, 5.447], [4.326, 0.93, 10.537], [3.995, 2.358, 6.516], [5.842, 6.102, 6.554], [2.51, 2.918, 6.124], [4.596, 0.791, 8.898], [5.707, 1.401, 12.729], [0.59, 2.769, 7.87], [10.373, 3.712, 5.573], [2.782, 8.562, 10.98], [10.183, 8.895, 5.224], [6.619, 8.27, 16.507], [5.951, 9.54, 14.462], [2.818, 5.416, 11.272], [9.809, 4.547, 20.954], [10.314, 8.728, 17.75], [7.231, 5.538, 12.016], [4.578, 0.418, 19.019], [1.06, 0.412, 21.247], [6.309, 8.321, 22.344], [2.805, 3.074, 22.346], [6.309, 9.795, 20.955], [0.99, 0.743, 19.188], [9.622, 2.185, 18.716], [6.308, 1.822, 20.761], [0.726, 3.283, 18.447], [6.099, 4.497, 13.34], [4.557, 1.778, 22.719], [1.058, 1.783, 22.719], [2.487, 1.206, 17.106], [4.915, 4.352, 17.142], [9.808, 3.076, 22.346], [2.81, 9.797, 20.96], [9.741, 6.948, 18.645], [6.305, 3.073, 22.346], [4.802, 8.271, 18.67], [1.059, 7.031, 22.72], [9.812, 8.325, 22.348], [2.609, 2.484, 18.601], [2.809, 1.825, 20.761], [4.317, 9.775, 16.579], [4.558, 0.411, 21.246], [4.556, 5.659, 21.24], [6.324, 1.874, 18.359], [6.312, 7.071, 20.757], [4.62, 5.803, 18.849], [8.054, 1.778, 22.717], [4.236, 5.209, 13.533], [2.317, 4.52, 13.714], [1.109, 10.358, 17.489], [8.059, 7.028, 22.713], [1.058, 5.664, 21.243], [6.473, 6.989, 18.567], [1.054, 4.225, 22.773], [3.897, 3.24, 12.407], [1.085, 6.172, 19.099], [4.343, 5.19, 15.446], [4.557, 4.219, 22.767], [7.388, 7.964, 14.464], [8.046, 6.237, 14.938], [9.814, 1.827, 20.763], [2.809, 8.323, 22.346], [9.842, 0.831, 17.131], [5.907, 2.764, 16.494], [2.537, 9.083, 18.314], [8.077, 0.548, 19.066], [8.057, 4.22, 22.769], [8.078, 5.881, 19.22], [9.811, 9.797, 20.959], [4.678, 2.998, 18.772], [6.452, 7.254, 12.887], [6.308, 4.544, 20.954], [8.462, 9.78, 17.462], [8.863, 9.323, 15.414], [4.56, 7.026, 22.713], [2.807, 7.074, 20.759], [9.819, 7.077, 20.76], [7.896, 3.068, 18.506], [8.057, 5.659, 21.242], [6.752, 5.523, 17.073], [2.805, 4.547, 20.958], [8.058, 0.409, 21.246], [4.561, 9.468, 22.771], [8.057, 9.469, 22.772], [1.061, 9.473, 22.776], [2.894, 6.983, 18.548], [7.133, 2.7, 14.192], [3.788, 7.139, 13.253], [6.696, 0.286, 16.866], [2.898, 4.042, 17.331], [8.385, 3.752, 15.607], [8.33, 0.998, 14.085], [8.883, 6.592, 11.758], [1.35, 4.99, 15.966], [2.001, 6.976, 12.278], [4.951, 9.283, 12.172]]}, "structure_after_r2SCAN": {"cell_angstrom": [10.5, 10.5, 28.0], "elements": "Si Si Si O O Si O Si O O O O O Si O Si O Si O O O Si O O Si O O O O O Si Si Si O Si Si O Si O O O O Si O Si O O O O O Si Si O O O Si Si O O O Si O O Si O O O O O O O O O O Hf O Hf Hf Hf O O Hf O O O O O O Hf Hf O Hf Hf O O Hf Hf O O Hf Hf Hf O O O Hf O Hf O Hf Hf O O O O O Hf O O Hf O O O O O O O O O O Hf O O O O O Hf O O Hf O O O Hf Lu O O O O O O La Lu La", "tags": "0111111110000101010111011111001000110011111001111100000000010000100101112111222211211221122121221212212121112212111211221111212112112221212222211111111111", "positions_angstrom": [[6.223, 4.49, 6.592], [5.476, 4.226, 9.453], [4.86, 2.056, 11.561], [1.732, 1.78, 13.054], [8.277, 3.523, 12.334], [2.522, 4.438, 9.98], [1.159, 4.906, 9.211], [9.668, 3.113, 11.629], [9.53, 3.438, 10.044], [4.187, 0.811, 5.942], [7.568, 8.087, 6.044], [6.368, 3.982, 8.12], [7.666, 4.291, 5.844], [8.177, 4.872, 15.973], [9.73, 7.758, 7.525], [5.787, 9.278, 15.888], [4.166, 2.169, 8.136], [9.148, 9.942, 13.928], [9.373, 4.705, 7.779], [8.001, 7.882, 18.497], [2.21, 6.354, 16.55], [4.046, 9.204, 17.998], [4.89, 8.663, 6.397], [0.188, 6.995, 13.457], [0.676, 0.77, 12.396], [6.131, 5.423, 10.321], [1.331, 0.005, 11.146], [6.477, 9.358, 10.595], [3.679, 10.112, 8.235], [10.27, 10.38, 7.252], [6.915, 9.427, 9.066], [9.988, 9.17, 8.266], [6.169, 7.696, 6.852], [6.127, 0.39, 8.417], [9.741, 7.491, 12.273], [2.054, 3.269, 12.366], [9.416, 6.224, 5.495], [9.2, 7.764, 5.99], [5.665, 2.947, 10.459], [2.145, 3.009, 10.67], [9.509, 5.466, 16.76], [0.433, 3.865, 12.283], [1.414, 9.067, 10.441], [8.571, 9.499, 8.943], [10.389, 3.931, 8.791], [8.695, 8.686, 12.854], [9.874, 1.511, 11.812], [3.901, 4.537, 9.115], [0.266, 8.107, 11.16], [0.215, 10.208, 13.574], [9.216, 4.729, 6.149], [3.746, 9.859, 6.615], [6.428, 7.874, 8.476], [5.076, 3.48, 5.987], [2.205, 9.547, 6.075], [0.645, 10.102, 5.919], [0.906, 2.618, 6.25], [0.977, 9.071, 8.886], [0.717, 1.18, 5.447], [4.274, 0.86, 10.516], [3.995, 2.358, 6.516], [5.842, 6.102, 6.554], [2.51, 2.918, 6.124], [4.596, 0.791, 8.898], [5.679, 1.262, 12.674], [0.59, 2.769, 7.87], [10.373, 3.712, 5.573], [2.79, 8.403, 10.942], [10.183, 8.895, 5.224], [6.582, 7.871, 16.302], [5.968, 9.245, 14.304], [2.843, 5.333, 11.297], [9.803, 4.126, 20.735], [10.294, 8.348, 17.569], [7.219, 5.286, 11.921], [4.547, -0.016, 18.823], [1.054, -0.01, 21.028], [6.303, 7.899, 22.125], [2.799, 2.652, 22.127], [6.303, 9.373, 20.736], [0.996, 0.335, 18.96], [9.624, 1.773, 18.498], [6.302, 1.4, 20.542], [0.714, 2.873, 18.174], [6.053, 4.273, 13.237], [4.551, 1.356, 22.5], [1.052, 1.361, 22.5], [2.482, 0.79, 16.871], [4.909, 3.962, 16.951], [9.802, 2.654, 22.128], [2.804, 9.376, 20.742], [9.736, 6.569, 18.444], [6.299, 2.651, 22.127], [4.775, 7.842, 18.463], [1.052, 6.609, 22.501], [9.806, 7.903, 22.129], [2.606, 2.052, 18.366], [2.803, 1.403, 20.542], [4.276, 9.346, 16.388], [4.552, -0.011, 21.027], [4.55, 5.237, 21.021], [6.326, 1.473, 18.156], [6.306, 6.649, 20.538], [4.612, 5.38, 18.633], [8.048, 1.356, 22.498], [4.231, 5.065, 13.453], [2.297, 4.368, 13.68], [1.098, 9.948, 17.249], [8.053, 6.606, 22.494], [1.052, 5.242, 21.024], [6.467, 6.577, 18.348], [1.048, 3.803, 22.554], [3.832, 3.064, 12.388], [1.066, 5.747, 18.905], [4.391, 4.952, 15.352], [4.551, 3.797, 22.548], [7.384, 7.647, 14.286], [8.017, 5.884, 14.699], [9.808, 1.405, 20.544], [2.803, 7.901, 22.127], [9.84, 0.44, 16.921], [5.933, 2.395, 16.275], [2.502, 8.662, 18.118], [8.089, 0.143, 18.874], [8.051, 3.798, 22.55], [8.081, 5.48, 19.005], [9.805, 9.375, 20.74], [4.674, 2.563, 18.56], [6.394, 6.992, 12.744], [6.302, 4.123, 20.735], [8.458, 9.39, 17.283], [8.832, 9.003, 15.245], [4.554, 6.604, 22.494], [2.801, 6.652, 20.54], [9.813, 6.655, 20.541], [7.894, 2.653, 18.319], [8.051, 5.238, 21.023], [6.772, 5.133, 16.864], [2.799, 4.125, 20.739], [8.052, -0.013, 21.027], [4.554, 9.046, 22.552], [8.051, 9.047, 22.553], [1.055, 9.051, 22.557], [2.866, 6.562, 18.316], [7.062, 2.418, 14.078], [3.775, 7.021, 13.317], [6.652, -0.129, 16.737], [2.903, 3.605, 17.106], [8.472, 3.417, 15.434], [8.251, 0.709, 13.966], [8.855, 6.368, 11.596], [1.214, 4.52, 15.823], [1.995, 6.888, 12.323], [4.943, 9.086, 12.073]]}, "run_times": ["melt and quench of 2 cells with the learned potential PET-MAD, 64 runs (154 atoms): 2,233 to 4,545 s each on 4 vCPUs (AMD EPYC, Intel Xeon).", "r²SCAN relaxation, 128 runs (154 atoms): 103 to 852 s each on 16 vCPUs (AMD EPYC, Intel Xeon).", "HSE06 single point, 4 runs (154 atoms): 422 to 694 s each on 16 vCPUs (AMD EPYC)."]}